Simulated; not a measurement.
{"formula": "SrMg3Rh2", "space_group": "P6/mmm", "property": "Bader charges", "method": {"name": "r²SCAN, with Bader's analysis of the density", "program": "our DFT code", "known_error": "In our tests on over 100 crystals, our DFT code's and VASP's mean charges of an element differed by 0.01 e in the median, and by about 0.3 e at most, in perchlorates, where our DFT code's match a calculation with all the electrons."}, "notes": ["A Bader charge is not an oxidation state: in a salt it's usually smaller, and in an alloy it also counts how the atoms share the space.", "Our own script averages the atoms' charges, and gives any maximum of the density on a bond between two like atoms of a non-metal or metalloid to those atoms.", "Electrons between the atoms, as in an electride, count as an atom's unless the density has a maximum there."], "structure": {"cell": {"a": 10.063, "c": 4.274}, "sites": [["Sr", "1a", 0, 0, 0], ["Sr", "2d", "1/3", "2/3", 0.5], ["Mg", "3f", 0.5, 0, 0], ["Mg", "6k", 0.2897, 0, 0.5], ["Rh", "6l", 0.1813, 0.3626, 0]], "relaxed_in": "r²SCAN", "starting_structure": "a calculated one from the Alexandria database"}, "values": {"mean_charges_e": {"Sr": 1.31, "Mg": 1.37, "Rh": -2.71}, "mean_basin_volumes_Å3": {"Sr": 20.1, "Mg": 8.3, "Rh": 40.1}}, "ground_state": {"method": "r²SCAN", "program": "our DFT code", "energy_above_hull_meV_per_atom": 31, "magnetic_order": "none"}, "run_times": {"this_property": ["Our DFT code, r²SCAN single point with Bader charges (18 atoms, 300 k-points): 51 s on 4 vCPUs (AMD EPYC)."]}}